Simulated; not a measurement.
{"formula": "Zr6Bi2Sb", "space_group": "P-62m", "property": "relaxed structure and formation energy", "method": {"name": "r²SCAN", "program": "dft", "known_error": "On compounds other than oxides and halides in our tests, it missed measured formation enthalpies by 0.06 eV per atom and volumes by 1.6% on average. Its competing phases and elements may have used any of our builds. Put on one zero, their energies agreed within 0.13 meV per atom in nine of ten, but about one magnetic run in fifty ended in another state."}, "notes": ["A learned potential took the relaxation's first steps, and DFT finished it. No distortion of lower symmetry was looked for, except any that an order of spins or orbitals brings, so the crystal may be unstable against one.", "The hull is built from a list of measured and predicted phases of these elements, in the same method. Most of those were relaxed by a learned potential and then loosely by DFT, which in a few left the potential's cell as it was.", "In our tests the cohesive energies of 22 transition metals missed by 0.4 eV per atom on average, and a compound carries its elements' errors in proportion.", "Without spin–orbit coupling, which lowers free atoms of Tl, Pb, Bi and Po, the cohesive energy is too high.", "The states at the Fermi level are averaged over about 0.1 eV.", "A label such as Zr1 counts that element's sites, in the structure's order.", "Our list of phases has no other structure of this formula, so none was compared."], "values": {"formation_energy_eV_per_atom": -0.493, "energy_above_hull_meV_per_atom": 33, "cohesive_energy_eV_per_atom": 5.08, "band_gap_eV": 0.0, "states_at_fermi_level_per_eV_per_atom": 0.88, "unenhanced_sommerfeld_coefficient_mJ_per_K2_per_mol_of_atoms": 2.07, "density_g_per_cm3": 8.5, "volume_Å3_per_atom": 23.6, "magnetic_order": "none", "formation_energy_with_spin_orbit_eV_per_atom": -0.472, "band_gap_with_spin_orbit_eV": 0.0, "states_at_fermi_level_with_spin_orbit_per_eV_per_atom": 0.88, "dimensions_of_bonding": 3, "is_polar": false, "nearest_neighbours_Å": {"Zr–Sb": 2.82, "Zr–Bi": 2.97}, "neighbours": {"Zr1": "2 Sb at 2.82 Å, 2 Bi at 2.97 Å and 8 Zr (4 at 3.36, 2 at 3.42 and 2 at 3.43 Å)", "Zr2": "1 Sb at 3.06 Å, 4 Bi at 3.14 Å and 6 Zr (4 at 3.36 and 2 at 3.42 Å)", "Bi": "9 Zr (3 at 2.97 and 6 at 3.14 Å)", "Sb": "9 Zr (6 at 2.82 and 3 at 3.06 Å) [tricapped trigonal prism]"}, "lowest_mixture_of_other_formulas": [{"formula": "Zr2Bi", "space_group": "I4/mmm", "share_of_atoms": 0.667, "formation_energy_eV_per_atom": -0.416, "structure_is_by_analogy": true}, {"formula": "Zr2Sb", "space_group": "I4/mmm", "share_of_atoms": 0.333, "formation_energy_eV_per_atom": -0.745, "structure_is_from": "the Materials Project"}], "energy_above_that_mixture_meV_per_atom": 33}, "structure": {"cell": {"a": 7.818, "c": 4.013}, "sites": [["Zr", "3f", 0.2535, 0, 0], ["Zr", "3g", 0.6082, 0, 0.5], ["Bi", "2c", "1/3", "2/3", 0], ["Sb", "1b", 0, 0, 0.5]], "relaxed_in": "r²SCAN", "before_relaxation": {"source": "a calculated one from the Alexandria database", "space_group": "P-62m", "cell": {"a": 7.849, "c": 4.018}, "sites": [["Zr", "3f", 0.254, 0, 0], ["Zr", "3g", 0.6082, 0, 0.5], ["Bi", "2c", "1/3", "2/3", 0], ["Sb", "1b", 0, 0, 0.5]]}}, "notes_on_the_results": {"notes": ["The values with spin–orbit coupling rest on a further run, with no atom moved. All the others leave it out. In our tests on four compounds of Pb, formation energies lay 0.12 eV per atom below measured enthalpies on average without the coupling, and 0.03 below with it. The coupling's change in the states at the Fermi level is only rough, above all near a band's edge, since its tetrahedra aren't corrected for the bands' curvature.", "The formation energy is relative to ω-Zr (lower in r²SCAN than its usual form), rhombohedral Bi and rhombohedral Sb.", "No lower state came from starting with parallel or opposed spins. The first, coarse run had moments, which died in the relaxation."]}, "run_times": {"relaxation_and_ground_state": ["The learned potential PET-MAD, first guess at the structure, which DFT may not use (9 atoms): 14 s on 4 vCPUs (AMD EPYC).", "r²SCAN single point, 13 runs (9 atoms): from 11 s (225 k-points, light settings) to 46 s (225 k-points, spin-polarised, light settings) on 4 vCPUs (AMD EPYC), summing to 5.4 min.", "r²SCAN single point, 6 runs (18 atoms, spin-polarised, light settings): from 13 s (5×5×5 k-mesh) to 60 s (162 k-points) on 16 vCPUs (AMD EPYC), summing to 2.9 min.", "r²SCAN relaxation, 2 runs (9 atoms, 250 k-points, spin-polarised): 20 s (5 steps) and 29 s (7 steps) on 16 vCPUs (AMD EPYC).", "r²SCAN single point with band energies (9 atoms, 250 k-points, bands at 120 k-points): 13 s on 16 vCPUs (AMD EPYC).", "r²SCAN single point with density of states (9 atoms, 112 k-points, 896-point k-mesh for the density of states): 25 s on 4 vCPUs (AMD EPYC).", "r²SCAN+SOC single point with density of states (9 atoms, 112 k-points, 896-point k-mesh for the density of states): 25 s on 16 vCPUs (AMD EPYC).", "Together these used 94 vCPU-minutes."]}}